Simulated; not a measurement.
{"formula": "Y", "space_group": "P6_3/mmc", "property": "sound speeds, the Debye temperature, and rough estimates of the thermal conductivity", "method": {"name": "Christoffel's equation for sound, starting from the crystal as relaxed in RPBE", "program": "dft", "run_in": "RPBE", "by_quantity": ["Debye temperature, longitudinal speed of sound, transverse speed of sound: RPBE, from the elastic constants"], "in_general": "The elastic constants, from strained cells in the ground state's own method, give the speeds and the Debye temperature. Cahill's model gives the conductivity of a glass, and Slack's formula a rough one for the crystal, with no scattering calculated and the anharmonicity guessed from Poisson's ratio. In our test on 51 measured crystals, with r²SCAN's elastic constants, Slack's was typically off by a factor of 2.6, either way. The ground state's own program gives the stresses. Our own scripts fit the elastic constants to them, and apply the published formulas."}, "values": {"longitudinal_sound_speed_of_a_polycrystal_in_km/s": 4.1, "shear_sound_speed_of_a_polycrystal_in_km/s": 2.42, "Debye_mean_of_the_sound_speeds_in_km/s": 2.68, "highest_sound_speed_in_any_direction_in_km/s": 4.21, "lowest_sound_speed_in_any_direction_in_km/s": 2.37, "acoustic_impedance_of_a_polycrystal_in_MRayl": 17.7, "Debye_temperature_from_the_elastic_constants_in_K": 246, "least_lattice_thermal_conductivity_at_300_K_by_Cahill's_model_in_W/(m_K)": 0.45, "lattice_thermal_conductivity_at_300_K_by_Slack's_formula_in_W/(m_K)": null}, "structure": {"cell": {"a": 3.701, "c": 5.751}, "sites": [["Y", "2c", "1/3", "2/3", 0.25]], "relaxed_in": "RPBE", "starting_structure": "a measured one from the Crystallography Open Database"}, "notes_on_the_results": {"notes": ["Sound, from the elastic constants by the DFT code's RPBE: in a polycrystal 4.10 km/s lengthwise and 2.42 in shear, from a bulk modulus of 38.7 GPa, a shear modulus of 25.4 GPa and a density of 4.33 g/cm³. Its acoustic impedance is 17.7 MRayl.", "The three waves' speeds in km/s are 4.13, 2.40 and 2.37 along a; 4.21, 2.37 and 2.37 along c. Over all directions they range from 2.37 to 4.21.", "Debye temperature: 246 K, from a mean speed of 2.68 km/s, which is over the single crystal's directions and weights the slowest waves most.", "Cahill's model gives 0.45 W/(m K) at 300 K for the conductivity that its lattice would have as a glass, which is roughly the least that it could have.", "In RPBE it is a metal, whose electrons carry and scatter heat, so Slack's estimate is left out."]}, "run_times": {"this_calculation": ["RPBE relaxation in a fixed cell for the elastic constants, 2 runs (2 atoms, 6,776 k-points, 1 step): 5 s each on 4 vCPUs.", "RPBE relaxation in a fixed cell for the elastic constants, 2 runs (2 atoms, 6,776 k-points, 3 steps): 9 to 10 s each on 16 vCPUs (AMD EPYC).", "Together these used 5.7 vCPU-minutes."]}}